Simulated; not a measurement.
{"formula": "PdPtAu2", "space_group": "R3m", "property": "plasma frequency and Fermi velocity", "method": {"name": "r²SCAN", "program": "The DFT code and BoltzTraP2 26.3.1", "known_error": "In our tests on 28 metals, its plasma frequencies missed the measured ones by 13% in the median and were mostly too high, most of all in the magnets Fe and FeSn, at 1.7 and 2.6 times the measured."}, "notes": ["BoltzTraP2 interpolated the bands from 338 irreducible k-points. The sums over the Fermi surface are at 300 K, without spin–orbit coupling. The plasma frequency is Drude's, unscreened. All electrons are taken to have one mean free path λ, which isn't calculated. Correlations that make electrons heavier are left out."], "values": {"plasma_frequency_eV": 6.19, "rms_fermi_velocity_1e5_m_per_s": 6.77, "resistivity_times_mean_free_path_1e-16_ohm_m2": 9.2, "lowest_plasma_frequency_eV": 5.2, "highest_plasma_frequency_eV": 6.63, "resistivity_times_mean_free_path_along_best_axis_1e-16_ohm_m2": 7.54, "resistivity_times_mean_free_path_along_worst_axis_1e-16_ohm_m2": 16.4}, "structure": {"cell": {"a": 2.823, "c": 28.283}, "sites": [["Pd", "3a", 0, 0, 0], ["Pt", "3a", 0, 0, 0.1672], ["Au", "3a", 0, 0, 0.5844], ["Au", "3a", 0, 0, 0.7495]], "relaxed_in": "r²SCAN", "starting_structure": "a calculated one from the Alexandria database"}, "ground_state": {"method": "r²SCAN", "program": "dft", "energy_above_hull_meV_per_atom": 67, "magnetic_order": "none"}, "notes_on_the_results": {"notes": ["The plasma frequency is 6.63 eV in the ab plane and 5.20 along c, with a root mean square of 6.19. On their own k-mesh, these sums have 0.52 states per eV and atom at the Fermi level.", "The resistivity times λ is 7.54 × 10⁻¹⁶ Ω m² in the ab plane and 16.4 along c, with a harmonic mean of 9.20."]}, "run_times": {"this_property": ["r²SCAN single point with band energies, 3 runs (4 atoms, 784 k-points): from 24 s (bands at 111 k-points) to 41 s (bands at 320 k-points) on 4 vCPUs (Intel Xeon), summing to 93 s.", "BoltzTraP2, band interpolation and Boltzmann transport, 2 runs (4 atoms, 7 bands): 14 s (338 irreducible k-points) and 15 s (111 irreducible k-points) on 4 vCPUs (AMD EPYC).", "Together these used 8.1 vCPU-minutes."]}}